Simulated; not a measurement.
{"formula": "ZnGa2Bi2", "space_group": "P4/mbm", "property": "relaxed structure and formation energy", "method": {"name": "r²SCAN", "program": "dft", "known_error": "On compounds other than oxides and halides in our tests, it missed measured formation enthalpies by 0.06 eV per atom and volumes by 1.6% on average. Its competing phases and elements may have used any of our builds. Put on one zero, their energies agreed within 0.13 meV per atom in nine of ten, but about one magnetic run in fifty ended in another state."}, "notes": ["The values with spin–orbit coupling rest on a further run, with no atom moved. All the others leave it out.", "The hull is built from a list of measured and predicted phases of these elements, in the same method. Most of those were relaxed by a learned potential and then loosely by DFT, which in a few left the potential's cell as it was.", "Without spin–orbit coupling, which lowers free atoms of Tl, Pb, Bi and Po, the cohesive energy is too high.", "The states at the Fermi level are averaged over about 0.1 eV.", "The formation energy is relative to hcp Zn, α-Ga and rhombohedral Bi.", "Our list of phases has no other structure of this formula, so none was compared."], "caution": "Some of these results are doubtful; see the notes after them.", "structure": {"cell": {"a": 6.58, "c": 5.682}, "sites": [["Zn", "2a", 0, 0, 0], ["Ga", "4g", 0.1368, 0.6368, 0], ["Bi", "4h", 0.2291, 0.7291, 0.5]], "relaxed_in": "r²SCAN", "before_relaxation": {"source": "a calculated one from the Alexandria database", "space_group": "P4/mbm", "cell": {"a": 6.754, "c": 5.367}, "sites": [["Zn", "2a", 0, 0, 0], ["Ga", "4g", 0.136, 0.636, 0], ["Bi", "4h", 0.2888, 0.7888, 0.5]]}}, "values": {"formation_energy_eV_per_atom": 0.156, "energy_above_hull_meV_per_atom": 177, "cohesive_energy_eV_per_atom": 2.19, "band_gap_eV": 0.0, "states_at_fermi_level_per_eV_per_atom": 0.47, "unenhanced_sommerfeld_coefficient_mJ_per_K2_per_mol_of_atoms": 1.11, "density_g_per_cm3": 8.41, "volume_Å3_per_atom": 24.6, "magnetic_order": "none", "formation_energy_with_spin_orbit_eV_per_atom": 0.16, "band_gap_with_spin_orbit_eV": 0.0, "states_at_fermi_level_with_spin_orbit_per_eV_per_atom": 0.45, "dimensions_of_bonding": 3, "is_polar": false, "nearest_neighbours_Å": {"Ga–Ga": 2.55, "Zn–Ga": 2.55, "Ga–Bi": 2.97}, "neighbours": {"Zn": "4 Ga at 2.55 Å [square]", "Ga": "1 Ga at 2.55 Å, 2 Zn at 2.55 Å and 2 Bi at 2.97 Å", "Bi": "2 Ga at 2.97 Å (146° apart) and 4 Bi at 3.30 Å"}, "shortest_distances_of_other_pairs_Å": {"Zn–Bi": 3.68}, "lowest_mixture_of_other_formulas": [{"formula": "GaBi", "space_group": "F-43m", "share_of_atoms": 0.8, "formation_energy_eV_per_atom": -0.025, "structure_is_from": "the Materials Project"}, {"formula": "Zn", "share_of_atoms": 0.2}], "energy_above_that_mixture_meV_per_atom": 177}, "notes_on_the_results": {"notes": ["DFT reaches this structure both by itself and after a learned potential has taken the relaxation's first steps. No distortion of lower symmetry was looked for, except any that an order of spins or orbitals brings, so the crystal may be unstable against one.", "The crystal's relaxation moved far from the starting structure.", "No lower state came from starting with parallel or opposed spins."]}, "run_times": {"relaxation_and_ground_state": ["The learned potential PET-MAD, first guess at the structure, which DFT may not use (10 atoms): 11 s on 4 vCPUs (Intel Xeon).", "r²SCAN single point, 10 runs: from 11 s (10 atoms, 128 k-points, light settings) to 32 s (20 atoms, 64 k-points, spin-polarised, light settings) on 4 vCPUs (Intel Xeon), summing to 3.7 min.", "r²SCAN single point (20 atoms, 4×4×4 k-mesh, spin-polarised, light settings): 15 s on 16 vCPUs (Intel Xeon).", "r²SCAN relaxation, 3 runs (10 atoms): from 11 s (160 k-points, 4 steps) to 20 s (360 k-points, 6 steps) on 16 vCPUs (Intel Xeon), summing to 48 s.", "r²SCAN relaxation (10 atoms, 72 k-points, 4 steps): 16 s on 4 vCPUs (Intel Xeon).", "r²SCAN single point with band energies (10 atoms, 180 k-points, bands at 108 k-points): 19 s on 16 vCPUs (Intel Xeon).", "r²SCAN single point with density of states (10 atoms, 5×5×5 k-mesh, 10×10×10 k-mesh for the density of states): 8 s on 16 vCPUs (AMD EPYC).", "r²SCAN+SOC single point with density of states (10 atoms, 5×5×5 k-mesh, 10×10×10 k-mesh for the density of states): 37 s on 16 vCPUs (Intel Xeon).", "Together these used 50 vCPU-minutes."]}}